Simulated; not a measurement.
{"formula": "Al6(BO3)5F3", "space_group": "P6_3/m", "property": "electric field gradients and quadrupole couplings", "method": {"name": "r²SCAN", "program": "dft", "known_error": "In our tests on 74 crystals, 83 quadrupole couplings of various elements lay typically 10% from the measured ones, and within 25% four times in five, though small ones can be far off."}, "notes": ["The gradients are for atoms at rest. Vzz is the tensor's principal value of largest size. A coupling is the size of eQVzz/h, for the isotope's tabulated quadrupole moment Q (Stone, IAEA, INDC(NDS)-0833, 2021). A site's number counts its element's sites in the structure's order.", "The remaining notes are on the crystal's structure and ground state.", "The gap in r²SCAN is typically 20 to 30% too narrow, by our tests."], "caution": "Some of these results are doubtful; see the notes after them.", "structure": {"cell": {"a": 8.558, "c": 8.172}, "sites": [["Al", "12i", 0.0152, 0.3525, 0.0753], ["B", "4f", "1/3", "2/3", 0.5543], ["B", "6h", 0.2335, 0.231, 0.25], ["O", "6h", 0.3029, 0.1167, 0.25], ["O", "12i", 0.0884, 0.8035, 0.1017], ["O", "12i", 0.1501, 0.561, 0.5545], ["F", "6h", 0.1128, 0.5001, 0.25]], "relaxed_in": "r²SCAN", "starting_structure": "a measured one from the Crystallography Open Database"}, "values": {"sites": {"Al": {"Vzz_1e21_V_per_m2": 0.73, "asymmetry": 0.31, "Vzz_axis": "at 90° to its shortest bond (to F)", "isotope": "27Al", "quadrupole_coupling_size_MHz": 2.61, "highest_NQR_line_MHz": 0.767}, "B1": {"Vzz_1e21_V_per_m2": 2.65, "asymmetry": 0.0, "isotope": "11B", "quadrupole_coupling_size_MHz": 2.61, "highest_NQR_line_MHz": 1.3}, "B2": {"Vzz_1e21_V_per_m2": 2.59, "asymmetry": 0.05, "isotope": "11B", "quadrupole_coupling_size_MHz": 2.54, "highest_NQR_line_MHz": 1.27}, "O1": {"Vzz_1e21_V_per_m2": 6.81, "asymmetry": 0.44, "isotope": "17O", "quadrupole_coupling_size_MHz": 4.22, "highest_NQR_line_MHz": 1.22}, "O2": {"Vzz_1e21_V_per_m2": -7.52, "asymmetry": 1.0, "isotope": "17O", "quadrupole_coupling_size_MHz": 4.65, "highest_NQR_line_MHz": 1.23}, "O3": {"Vzz_1e21_V_per_m2": 5.96, "asymmetry": 0.89, "isotope": "17O", "quadrupole_coupling_size_MHz": 3.69, "highest_NQR_line_MHz": 0.994}, "F": {"Vzz_1e21_V_per_m2": -6.33, "asymmetry": 0.74}}}, "ground_state": {"method": "r²SCAN", "program": "dft", "energy_above_hull_meV_per_atom": 0, "magnetic_order": "none"}, "notes_on_the_results": {"notes": ["By Löwdin's projections, Al's p orbital along the axis of Vzz holds 0.38 electrons, and the two across it 0.39 each on average. These counts move charge from anions to cations, so they compare only between sites with like neighbours, and to about 0.03 electron. In our tests an imbalance of under 0.2 electron followed the gradient poorly.", "Where the asymmetry is near 1, Vzz's sign and axis say little."]}, "run_times": {"this_property": ["r²SCAN single point with electric field gradients (58 atoms, 5×5×5 k-mesh): 9 s on 16 vCPUs (AMD EPYC).", "r²SCAN single point (58 atoms, 5×5×5 k-mesh): 15 s on 16 vCPUs (AMD EPYC).", "Together these used 6.4 vCPU-minutes."]}}